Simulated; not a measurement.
{"formula": "Na4Al3Ge3O12Cl", "space_group": "P-43n", "property": "relaxed structure and formation energy", "method": {"name": "r²SCAN", "program": "dft", "known_error": "On oxides and halides in our tests, it missed measured formation enthalpies by 0.07 eV per atom and volumes by 1% on average. Its competing phases and elements may have used any of our builds. Put on one zero, their energies agreed within 0.13 meV per atom in nine of ten, but about one magnetic run in fifty ended in another state."}, "notes": ["A learned potential took the relaxation's first steps, and DFT finished it. No distortion of lower symmetry was looked for, except any that an order of spins or orbitals brings, so the crystal may be unstable against one.", "The hull is built from a list of measured and predicted phases of these elements, in the same method. Most of those were relaxed by a learned potential and then loosely by DFT, which in a few left the potential's cell as it was.", "Our list of phases has no other structure of this formula, so none was compared.", "The gap in r²SCAN is typically 20 to 30% too narrow, by our tests."], "values": {"formation_energy_eV_per_atom": -2.42, "energy_above_hull_meV_per_atom": 0, "cohesive_energy_eV_per_atom": 5.12, "band_gap_eV": 4.88, "gap_is_direct": true, "least_direct_gap_eV": 4.88, "density_g_per_cm3": 2.79, "volume_Å3_per_atom": 16.01, "magnetic_order": "none", "dimensions_of_bonding": 3, "is_polar": false, "nearest_neighbours_Å": {"Ge–O": 1.74, "Al–O": 1.75, "Na–O": 2.31, "Na–Cl": 2.71}, "neighbours": {"Na": "3 O at 2.31 Å and 1 Cl at 2.71 Å [NaO₃Cl tetrahedron, angles 102 to 116°]", "Al": "4 O at 1.75 Å [AlO₄ tetrahedron]", "Ge": "4 O at 1.74 Å [GeO₄ tetrahedron]", "O": "1 Ge at 1.74 Å, 1 Al at 1.75 Å (Ge–O–Al 132°) and 1 Na at 2.31 Å", "Cl": "4 Na at 2.71 Å"}, "shortest_distances_of_other_pairs_Å": {"Al–Ge": 3.19, "Na–Al": 3.41, "Na–Ge": 3.41}, "lowest_mixture_of_other_formulas": [{"formula": "NaAlGeO4", "space_group": "P2_1/c", "share_of_atoms": 0.913, "formation_energy_eV_per_atom": -2.438, "structure_is_from": "the Materials Project"}, {"formula": "NaCl", "space_group": "Fm-3m", "share_of_atoms": 0.087, "formation_energy_eV_per_atom": -2.098, "structure_is_from": "the Materials Project"}], "energy_above_that_mixture_meV_per_atom": -12}, "measured": ["Measured at an unlisted temperature: a = 9.044 Å (Acta Crystallographica C 45, 843, 1989; COD 2020239). The relaxed volume is 0.4% smaller. In the measured cell, the relaxed fractional coordinates put every atom within 0.03 Å of its measured place.", "Measured: volume 16.08 Å³/atom (diffraction)."], "structure": {"cell": {"a": 9.031}, "sites": [["Na", "8e", 0.1729, 0.1729, 0.1729], ["Al", "6c", 0.25, 0.5, 0], ["Ge", "6d", 0.25, 0, 0.5], ["O", "24i", 0.0746, 0.3572, 0.6434], ["Cl", "2a", 0, 0, 0]], "relaxed_in": "r²SCAN", "before_relaxation": {"source": "a measured one from the Crystallography Open Database", "space_group": "P-43n", "cell": {"a": 9.044}, "sites": [["Na", "8e", 0.1729, 0.1729, 0.1729], ["Al", "6c", 0.25, 0.5, 0], ["Ge", "6d", 0.25, 0, 0.5], ["O", "24i", 0.0722, 0.3576, 0.6426], ["Cl", "2a", 0, 0, 0]]}}, "notes_on_the_results": {"notes": ["Through its 3 O and 1 Cl, Na shares corners with 3 Na (Na–Cl–Na 109°), 3 Al and 3 Ge. Through its 4 O, Al shares corners with 4 Na and 4 Ge. Through its 4 O, Ge shares corners with 4 Na and 4 Al.", "The formation energy is relative to bcc Na, fcc Al, diamond Ge, O₂ molecules and Cl₂ molecules.", "The relaxed crystal is itself among the listed phases, one from the Materials Project, and the Materials Project or the COD lists a sample in its space group.", "No moments survive from a start with parallel spins.", "The band gap is direct, at Γ."]}, "run_times": {"relaxation_and_ground_state": ["The learned potential PET-MAD, first guess at the structure, which DFT may not use (46 atoms): 16 s on 4 vCPUs (AMD EPYC).", "r²SCAN single point, 2 runs (46 atoms): 15 s (3×3×3 k-mesh, spin-polarised) and 17 s (54 k-points) on 16 vCPUs (AMD EPYC).", "r²SCAN relaxation (46 atoms, 3×3×3 k-mesh, 4 steps): 15 s on 16 vCPUs (AMD EPYC).", "r²SCAN single point with band energies, 2 runs (46 atoms, 3×3×3 k-mesh): 11 s (bands at 3 k-points) and 28 s (bands at 26 k-points) on 16 vCPUs (AMD EPYC).", "Together these used 24 vCPU-minutes."]}}